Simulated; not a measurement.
{"formula": "TiPtSi", "space_group": "F-43m", "property": "large polarons", "method": {"name": "r²SCAN, by Fröhlich's model and Feynman's solution of it, from the band masses, the Born charges and the vibrations at Γ", "program": "dft", "known_error": "In our tests on six simple semiconductors and halides, the electrons' coupling lay within 20% of the value that follows from measurements in five (listed by Devreese, arXiv:cond-mat/0004497) and was half of it in CuCl (whose measured phonon we took from memory), and holes, edges of d or f bands and compounds of Pb, Bi or Po weren't tested."}, "notes": ["Spin–orbit coupling is left out. Where an edge is made of the levels of Pt, other than s levels, it can change that carrier's mass severalfold, and the other values change with the mass.", "Masses are in electron masses, at the polar phonons' energy from each band edge, and α is the Fröhlich coupling. The model leaves out short-range forces, which can trap a carrier whatever its α.", "The remaining notes are on the crystal's structure and ground state.", "In an intermetallic compound, boride, carbide or silicide of a transition metal, the gap in r²SCAN can be too wide as well as too narrow.", "With spin–orbit coupling a gap in r²SCAN is usually too narrow, so it needn't be nearer the real one than the gap without."], "caution": "Some of these results are doubtful; see the notes after them.", "values": {"electron_frohlich_coupling": 0.221, "electron_polaron_binding_meV": 8.1, "electron_polaron_mass_m_e": 0.59, "hole_frohlich_coupling": 0.373, "hole_polaron_binding_meV": 14, "hole_polaron_mass_m_e": 1.2, "mean_longitudinal_polar_phonon_meV": 37}, "structure": {"cell": {"a": 5.868}, "sites": [["Ti", "4a", 0, 0, 0], ["Pt", "4c", 0.25, 0.25, 0.25], ["Si", "4b", 0.5, 0.5, 0.5]], "relaxed_in": "r²SCAN", "starting_structure": "a calculated one from the Alexandria database"}, "ground_state": {"method": "r²SCAN", "program": "dft", "energy_above_hull_meV_per_atom": 12, "magnetic_order": "none"}, "notes_on_the_results": {"notes": ["ε∞ is 16.27 and ε₀ is 21.5, and 1/ε∞ − 1/ε₀, as a mean over directions, is 0.0150. The longitudinal polar modes that screen most lie at about 36 meV.", "Electrons, at X: the conductivity mass is 0.57, and α uses ⟨√m⟩² = 0.58. Summed over the polar modes, α is 0.22, and with a mean phonon of 37 meV the length √(ħ/2mω) is 13.4 Å. The polaron is bound by 8.1 meV, and its mass is 0.59.", "Holes, at Γ: the conductivity mass is 1.1, and α uses ⟨√m⟩² = 1.7, over 3 bands. Summed over the polar modes, α is 0.37, and with a mean phonon of 37 meV the length √(ħ/2mω) is 7.9 Å. The polaron is bound by 13.7 meV, and its mass is 1.2. By direction and band, the masses run from about 0.28 to 12 or more, so one mass stands for them only roughly.", "Each band within 0.12 eV of an edge is calculated out to 0.4 Å⁻¹ from it, and interpolated smoothly between the calculated directions. The conductivity mass is from the carriers' mean squared speed in those bands, by Boltzmann's weights. Their kT is set to two fifths of the phonons' energy, so that a parabolic band's current would be carried at that energy.", "For the coupling and the range of masses, a band is taken as a parabola in each direction, which understates α and the polaron's mass where it flattens further out. Where it doesn't reach the phonons' energy, the parabola is fitted where it comes nearest to that, and is rough. In the coupling, a split-off band counts by its Boltzmann factor at 300 K, or is left out if it's over 0.04 eV away and flat in some direction. A polaron's mass is the conductivity mass times the factor that Feynman's whole solution gives for the ellipsoid that best fits its band.", "With so narrow a calculated gap, ε∞ and a light band's mass can be far off, and the polarons' values with them.", "The remaining notes are on the crystal's structure and ground state.", "The crystal lies 12 meV per atom above another structure of this formula, one from the Materials Project in space group Pnma."]}, "run_times": {"this_property": ["r²SCAN DFPT Γ-point phonons, permittivity and Born charges with their ground state (3 atoms, 7×7×7 k-mesh, further k-points of its own for the field's response): 24 s on 4 vCPUs (Intel Xeon).", "r²SCAN single point with band energies, 2 runs (3 atoms, 6×6×6 k-mesh): 7 s (bands at 49 k-points) and 8 s (bands at 56 k-points) on 4 vCPUs (Intel Xeon).", "r²SCAN single point with band energies (3 atoms, 6×6×6 k-mesh, bands at 169 k-points): 8 s on 4 vCPUs (Intel Xeon).", "Together these used 3.1 vCPU-minutes."]}}